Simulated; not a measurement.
{"step": "HI* → H* + I*", "face": "δ-Ni₂Si(100)", "about": "Part of a network of reactions for the thermal atomic layer deposition of Ni2Si on itself. The slab was cut from the crystal at rev-vdW-DF2's lattice (a = 5.016, b = 3.715, c = 7.040 Å), and is 6.9 Å thick, with its lowest 44% of atoms held and Ni outermost. In rev-vdW-DF2 it had the lowest surface energy, by only 1 to 3%, of 57 endings of 9 low-index faces that aren't polar, each in its smallest cell, at chemical potentials midway between those of the film's equilibria with its two neighbouring solids. In rev-vdW-DF2's tests of this slab with Cl, CO and an adatom, a finer k-mesh than the energies' moved an energy of adsorption by up to 0.007 eV (0.5%), a wider cell (where the site was the same) by 0.009 eV (0.7%), and more held layers by 0.07 eV (5.0%), where the percentages are of those energies' mean size. The film is taken to be this form of the crystal, though it may grow in another, or be amorphous.", "method": "Plane-wave PAW DFT in our DFT code. rev-vdW-DF2 made the structures and vibrations, from starts that learned potentials proposed, and r²SCAN+rVV10, optB88-vdW and RPBE are single points on those structures. optB88-vdW is close kin to rev-vdW-DF2, so their agreement shows little, and RPBE has no dispersion, so it binds large fragments too weakly. A star marks what is adsorbed. Each fragment is alone in its cell on a clean face, where a film that grows is crowded and rough. Energies are electronic, with no zero-point energy unless they say so. The slab is Ni48Si24, with its lowest 32 atoms held, in a cell of 1.05 nm² by 22.5 Å, with a dipole correction. Its k-mesh is 2×2 shifted for structures and 3×3 for energies, which are extrapolated from a Gaussian smearing of 0.2 eV. Each energy had a search for lower electronic states. rev-vdW-DF2's also tested for a magnet, and the other methods have spin only where it found one. Wavenumbers are with the slab held still, so by the reduced mass the stretch of a bond to one of its atoms is too low, by up to about half where that atom is much the lighter. Reactants and products are each at their lowest found, and apart, from runs that aren't among those timed here. Free molecules and solids were relaxed in rev-vdW-DF2 too, in cells and meshes of their own, and each method has one cutoff for them and the slab. Atoms count as bonded within 1.22 times the sum of their covalent radii plus 0.1 Å, and hollows of different stacking aren't told apart.", "search": "The learned potential PET-MAD began 18 scans and 40 guesses with the bonds half made, and refined the lowest, which it also tried at 24 other places. Another learned potential climbed from 32 copies of the lowest tops. DFT tried 4 of the lowest paths, and a lower one may exist. Moves between sites and conformers are taken to be faster than the step. One calculator jumped between all these structures, which is the likely cause of any warning on its trajectory's energy.", "known_errors": ["Against 15 barriers of small molecules on Ru, Rh, Ir and NiAl, derived from measurements (three are those of functionals that match molecular beams, one of them RPBE), the mean absolute error was 0.41 eV (46% of the mean size) in rev-vdW-DF2, 0.50 (55%) in r²SCAN+rVV10, 0.35 (39%) in optB88-vdW and 0.16 (18%) in RPBE. On average rev-vdW-DF2 put the 7 from the gas 0.56 eV (77%) too low, the 5 splittings on the surface 0.29 eV (31%) too low and the 3 recombinations 0.28 eV (22%) too high. In rev-vdW-DF2, 29 differences between them of over 0.2 eV (0.87 on average) were 58% off, and 86% had the right sign. So rev-vdW-DF2 missed our pass mark (0.2 eV and 25%, with differences under 50% off and 85% right in sign). RPBE met it. Trends between faces are barely tested. No measured case had a halogen, a precursor or a large ligand, or was on Mo or a silicide.", "A random 162 steps were searched again on PET-MAD alone, about three times as hard and from another seed. In rev-vdW-DF2 its top was over 0.1 eV lower (about 14% of a typical barrier) in 24, and that much higher in 11. Only 10 of the lower ones were converged saddles that lead to the products, and those were at most 0.5 eV lower.", "As a test of the program alone, VASP made r²SCAN+rVV10 single points on the same structures for 1099 steps of smaller fragments without spin. Its barriers differed from our DFT code's by a mean 0.004 eV (0.6% of their mean size), and by at most 0.03."], "outcome": "The top is a saddle that was converged on DFT's forces, with a negative curvature along its mode. DFT relaxations from its two sides gave the structures before and after it. Those could stop at 0.05 eV/Å, so either may be a shelf and no true minimum. The saddle's mode hardly changes the reacting I–H distance, so it's mainly another motion, such as a turn, a slide or an approach to the slab.", "top_above_the_reactants_eV": {"rev-vdW-DF2": 0.04, "r²SCAN+rVV10": 0.05, "optB88-vdW": 0.04, "RPBE": 0.08, "range": "0.04 eV, of values near zero (0.01 eV without RPBE)"}, "top_above_the_free_molecule_eV": {"rev-vdW-DF2": -0.73, "r²SCAN+rVV10": -0.82, "optB88-vdW": -0.73, "RPBE": -0.25, "range": "0.57 eV, 90% of their mean size (0.09 eV without RPBE)", "signs": "agree"}, "reaction_energy_eV": {"rev-vdW-DF2": -1.5, "r²SCAN+rVV10": -1.61, "optB88-vdW": -1.43, "RPBE": -1.36, "range": "0.25 eV, 17% of their mean size (0.18 eV without RPBE)", "signs": "agree"}, "rates": {"about": "By transition-state theory, at kT/h over the highest in free energy of the top and the two sides, with no tunnelling, diffusion or count of equivalent paths. Where two fragments meet, a constant is per site, and is to be multiplied by both coverages. The adsorbate's atoms vibrate harmonically on a rigid slab, with imaginary modes and those under 50 cm⁻¹ raised to that, which understates the entropy of what is loosely bound.", "°C": [200, 300, 400], "forward": {"rev-vdW-DF2_zero_point_change_to_the_top_eV": -0.02, "rev-vdW-DF2_prefactor_over_the_top_at_300_°C_per_s": "1.5e+12", "log10_rate_constant_per_s": {"rev-vdW-DF2": [12.0, 12.0, 12.0], "r²SCAN+rVV10": [11.8, 11.9, 12.0], "optB88-vdW": [11.9, 12.0, 12.0], "RPBE": [11.5, 11.6, 11.7], "range": [0.5, 0.4, 0.3], "range_without_RPBE": [0.2, 0.1, 0.0]}}, "backward": {"rev-vdW-DF2_zero_point_change_to_the_top_eV": -0.02, "rev-vdW-DF2_prefactor_over_the_top_at_300_°C_per_s": "9.4e+12", "log10_rate_constant_per_s": {"rev-vdW-DF2": [-3.2, -0.3, 1.7], "r²SCAN+rVV10": [-4.5, -1.4, 0.7], "optB88-vdW": [-2.5, 0.2, 2.1], "RPBE": [-2.2, 0.5, 2.4], "range": [2.3, 1.9, 1.7], "range_without_RPBE": [2.0, 1.6, 1.4]}}, "from_the_gas": {"about": "Of an ideal gas that is trapped at every collision, and then either leaves or takes this step, on 15 sites a nm².", "collisions_per_site_and_s_at_10_Pa": [7100.0, 6500.0, 6000.0], "log10_chance_per_collision": {"rev-vdW-DF2": [0.0, 0.0, 0.0], "r²SCAN+rVV10": [0.0, 0.0, 0.0], "optB88-vdW": [0.0, 0.0, 0.0], "RPBE": [-0.4, -0.6, -0.8], "range": [0.4, 0.6, 0.8], "range_without_RPBE": [0.0, 0.0, 0.0]}}}, "in_rev-vdW-DF2": {"apart": {"HI*": "I to 1 Ni", "H*": "H to 2 Ni", "I*": "I to 2 Ni"}, "along_the_path": {"before": {"eV_against_the_top_on_the_structures_mesh": -0.03, "parting_I1–H2_Å": 1.65, "bonded": "I to 1 Ni"}, "top": {"eV_against_the_top_on_the_structures_mesh": 0.0, "parting_I1–H2_Å": 1.66, "bonded": "I to 1 Ni"}, "after": {"eV_against_the_top_on_the_structures_mesh": -1.45, "parting_I1–H2_Å": 3.08, "bonded": "I to 2 Ni; H to 2 Ni"}}, "at_the_top": {"bonds_to_the_slab_Å": {"I1–Ni(s)": [2.55]}, "own_bonds_Å": {"I1–H2": 1.66}, "bader_charge_e": 0.1, "bader_charges_e": {"I1": 0.15, "H2": -0.05}, "work_function_eV": {"clean": 4.95, "with_it": 4.48}, "d_band_centre_of_the_bonded_atoms_when_clean_eV": -1.33, "largest_move_of_a_slab_atom_Å": 0.1, "wavenumbers_cm-1": "35i 25 92 107 345 1926", "structure_Å": "I1 0.00 0.00 2.56; H2 1.43 -0.82 2.37; Ni(s) -0.39 0.33 0.06"}}, "notes": ["No barrier was sought between the gas and its adsorbed state."], "run_times": ["a search for a fragment's poses with the learned potential PET-MAD (74 atoms): 146 s on 16 vCPUs (AMD EPYC).", "a search for a step's saddles with the learned potential PET-MAD (74 atoms): 819 s on 16 vCPUs (AMD EPYC).", "rev-vdW-DF2 search for a saddle and its ends in our DFT code, with the learned potential PET-MAD choosing the steps, 2 runs (74 atoms): 719 to 958 s each on 16 vCPUs (AMD EPYC).", "rev-vdW-DF2 relaxation of a slab in our DFT code (72 atoms): 23 s on 16 vCPUs (AMD EPYC).", "rev-vdW-DF2 single point on a slab in our DFT code, with a search for lower electronic states, 3 runs (72 to 74 atoms): 21 to 732 s each on 16 vCPUs (AMD EPYC, Intel Xeon).", "r²SCAN+rVV10 single point on a slab in our DFT code, with a search for lower electronic states, 2 runs (72 to 74 atoms): 89 to 122 s each on 16 vCPUs (AMD EPYC).", "optB88-vdW single point on a slab in our DFT code, with a search for lower electronic states, 2 runs (72 to 74 atoms): 32 to 65 s each on 16 vCPUs (AMD EPYC, Intel Xeon).", "RPBE single point on a slab in our DFT code, with a search for lower electronic states, 2 runs (72 to 74 atoms): 26 to 111 s each on 16 vCPUs (AMD EPYC, Intel Xeon).", "searches for saddles and their ends with a learned potential, and not DFT (74 atoms): 20 s on one shared H100.", "rev-vdW-DF2 force constants of an adsorbate by finite differences in our DFT code (74 atoms): 155 s on 16 vCPUs (AMD EPYC)."]}